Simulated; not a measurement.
{"property": "migration barrier, by several methods", "host": "In2O3", "host_structure": "bixbyite", "defect": "interstitial Pt", "charge": 2, "unpaired_electrons": 0, "definition": "The highest point of the lowest path that was found on which the guest can travel without end in at least one direction, counted from the defect's lowest form (a form is a relaxed local minimum), at a fixed charge and spin. As for diffusion in equilibrium, the path needn't pass through that form, though a guest that starts there has to get out of it first. The guest may take a host atom's site while that atom stays beside it (within 3.3 Å for the lowest form, unless the path has a lower one, and about 4.7 Å on the way, or 0.3 Å more in the larger cell). It leaves out the energy to form the defect, and any trapping at others. That path is r²SCAN's, for travel in all three dimensions. A rough first look in r²SCAN tried the charges +2, +1 and 0. This one was taken as the lowest of those over part of the gap. It needn't be the stable one at a given Fermi level.", "in_every_method": "The structures are r²SCAN's, in fixed supercells on the host's r²SCAN lattice, and the other methods' values are at those. A method shares the doubts of those that it builds on. There is no zero-point, thermal or spin–orbit term, and the two functionals have no added dispersion term. The values are for supercells with no spin polarisation, and a state with opposite moments on two parts of the defect can be lower. A charged cell has a uniform background, and no correction, which would nearly cancel in a barrier.", "check_against_measurements": "The only measured barriers of interstitials in oxides were of H, Li and He in TiO₂, SnO₂ and In₂O₃. The methods agreed far better with each other than with those. The search can miss a lower form or path, which no later method would mend, and a measured barrier can include trapping or be along a harder direction.", "methods": [{"method": "r²SCAN", "program": "dft", "how": "Plane-wave PAW DFT, on the host's r²SCAN lattice, with the supercell fixed and all atoms free. Forms were relaxed from many starts and joined by climbing-image elastic bands, in r²SCAN at 420 eV, in 80 sites with one mean-value k-point. The search then went on from its low forms and hops in 320 sites with one mean-value k-point. In all it took 156 relaxations and 106 bands in r²SCAN. r²SCAN's barrier is from single points on the deciding structures, at 520 eV with 2×2×2 k-points. Those runs were made earlier, and aren't among the times below.", "known_error": "It missed 5 measured barriers in oxides by 0.42 eV on average (at worst 1.16 too low).", "doubts": ["Some of these results are doubtful; see the notes after them."], "barrier_eV": 1.33, "notes_on_the_results": {"doubts": ["r²SCAN's barrier changed by +0.32 eV from the smaller supercell to the larger, so it may not be converged in the cell's size."]}}, {"method": "HSE06", "program": "dft", "how": "r²SCAN's value, plus the change from r²SCAN to HSE06 in self-consistent single points, in 80 sites at 520 eV with one mean-value k-point.", "known_error": "It missed 5 measured barriers in oxides by 0.44 eV on average (at worst 1.17 too low).", "doubts": ["Some of these results are doubtful; see the notes after them."], "barrier_eV": 1.21, "notes_on_the_results": {"doubts": ["r²SCAN's value in the smaller cell, where this and the later corrections are taken, differs from the larger cell's by 0.32 eV.", "In earlier runs, with structures that HSE06 relaxed itself, its barrier was 1.31 eV, so r²SCAN's may not suit this or the later methods."]}}, {"method": "RPA+ on r²SCAN's orbitals", "program": "dft", "how": "r²SCAN's value, plus the change from r²SCAN to exact exchange with random-phase correlation and a local short-range correction, evaluated once on r²SCAN's orbitals. That is for the whole cell of 80 sites at 500 eV, without the cores' correlation, at the one k-point (½, ½, 0).", "known_error": "It missed 5 measured barriers in oxides by 0.47 eV on average (at worst 1.16 too low). Another k-point moved its change by up to 0.24 eV in a test with a small gap, and by 0.03 or less in four others.", "barrier_eV": 1.38, "each_run_with_its_scf": ["21.6 minutes on 32 vCPUs, with 21 GiB", "23.6 minutes on 32 vCPUs, with 21 GiB"]}, {"method": "RPA+ on HSE06's orbitals", "program": "dft", "how": "HSE06's value, plus the change from HSE06 to exact exchange with random-phase correlation and a local short-range correction, evaluated once on HSE06's orbitals. That is for the whole cell of 80 sites at 500 eV, without the cores' correlation, at the one k-point (½, ½, 0).", "known_error": "It missed 5 measured barriers in oxides by 0.47 eV on average (at worst 1.16 too low). Other k-points moved its change by up to 0.05 eV in five hops in Si and Ge.", "barrier_eV": 1.33, "each_run_with_its_scf": ["24.0 minutes on 32 vCPUs, with 30 GiB", "25.9 minutes on 32 vCPUs, with 30 GiB"]}, {"method": "CCSD(T) embedded in RPA+", "program": "dft", "how": "The value in RPA+ on HSE06's orbitals, plus the change when coupled cluster with singles, doubles and perturbative triples replaces it for 48 electrons on and around 1 Pt and 4 O, in the same cell and at the same k-point. It keeps about 8 to 11 virtual natural orbitals for each occupied one, with an MP2 correction for more. The rest of the crystal stays in RPA+.", "known_error": "It missed 5 measured barriers in oxides by 0.46 eV on average (at worst 1.13 too low). A larger region or more virtual orbitals moved it by up to 0.03 eV in five simple closed-shell hops.", "doubts": ["Some of these results are doubtful; see the notes after them."], "barrier_eV": 1.29, "each_run_with_its_scf_and_rpa": ["56.7 minutes on 32 vCPUs, with 37 GiB", "48.0 minutes on 32 vCPUs, with 37 GiB"], "notes_on_the_results": {"doubts": ["The program warned of embedding_open_shell_cut, as given below."]}}], "warnings_in_those_runs": {"correlation_precision": "With these settings, the correlated method runs partly below double precision.", "embedding_open_shell_cut": "Energy differences, such as spin gaps, can be wrong by several tenths of an eV."}, "structures": {"about": "r²SCAN's places in the smaller cell, in Å, of the atoms near the change, at the minimum and then at the saddle, where like atoms are paired by nearness. The saddle needn't lie beside the minimum, so the arrows needn't show a single hop, and an atom's periodic image may be nearer to the guest than the place that is shown. A star marks CCSD(T)'s region.", "unit_cell_ang": [[10.157, 0.0, 0.0], [0.0, 10.157, 0.0], [0.0, 0.0, 10.157]], "supercell_ang": [[0.0, 10.157, 0.0], [10.157, 0.0, 0.0], [0.0, 0.0, -10.157]], "atoms": ["Pt* 0.00 0.00 0.00 → -0.99 1.18 1.11", "O* 0.08 2.10 0.19 → 0.36 2.39 0.38", "O* 0.16 0.05 2.06 → 0.36 -0.01 1.87", "O* 0.16 -2.11 -0.16 → 0.26 -2.40 -0.28", "O* -0.19 -0.03 -2.21 → -0.20 -0.08 -2.64", "O -2.64 2.86 -0.24 → -2.39 2.55 -0.02", "O -2.66 -0.34 2.51 → -2.39 -0.18 2.26", "O -2.47 0.08 -0.47 → -2.29 -0.21 -0.58", "O -2.18 2.37 2.53 → -2.30 2.57 2.81", "In 1.96 1.20 1.17 → 1.99 1.18 1.12", "In -1.52 -1.62 1.38 → -1.23 -1.54 0.98", "In -3.45 1.22 1.08 → -3.66 1.19 1.12", "In -1.45 1.63 -1.55 → -1.31 1.35 -1.62", "O 2.66 -0.51 -0.28 → 2.50 -0.42 -0.26", "In -1.22 3.72 1.13 → -1.23 3.91 1.26", "In -1.24 0.88 3.71 → -1.30 1.02 3.85", "In 1.52 -1.45 -1.81 → 1.36 -1.39 -1.79"]}, "run_times": ["r²SCAN single point, in the DFT code, 2 runs (81 atoms): 10 to 11 s each on 16 vCPUs (AMD EPYC).", "HSE06 single point, in the DFT code, 2 runs (81 atoms): 49 to 57 s each on 16 vCPUs (AMD EPYC).", "RPA+ single point on r²SCAN's orbitals, in the DFT code, 2 runs (81 atoms): 1,297 to 1,421 s each on 32 vCPUs (AMD EPYC).", "RPA+ single point on HSE06's orbitals, in the DFT code, 2 runs (81 atoms): 1,439 to 1,555 s each on 32 vCPUs (AMD EPYC).", "CCSD(T) within RPA+ single point on HSE06's orbitals, in the DFT code, 2 runs (81 atoms): 2,879 to 3,404 s each on 32 vCPUs (AMD EPYC)."]}